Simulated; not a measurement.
{"formula": "Rb4MnS4", "space_group": "P4_2/nmc", "property": "magnetic moments under pressure", "method": {"name": "r²SCAN+rVV10, from cells of slightly less and more volume with the shape and atoms relaxed, at 0 K", "program": "dft", "known_error": "In our tests of r²SCAN on three strongly magnetic metals, the net moment's fall with pressure was within 12% of the measured one in two of them, but three times too small in YFe₂, and in 29 crystals whose d ln m/d ln V was 1 or more, another meta-GGA found no magnetic order in half, and typically differed by a factor of two in the rest."}, "notes": ["The remaining notes are on the crystal's structure and ground state.", "r²SCAN+rVV10 can give a metal moments that are too large, or that the real one lacks, and can choose the wrong order."], "caution": "Some of these results are doubtful; see the notes after them.", "values": {"log_moment_slope_with_log_volume": 0.22, "hydrostatic_bulk_modulus_GPa": 22.7}, "structure": {"origin_choice": 2, "cell": {"a": 9.121, "c": 6.796}, "sites": [["Rb", "8g", 0.25, 0.027, 0.598], ["Mn", "2a", 0.75, 0.25, 0.75], ["S", "8g", 0.25, 0.544, 0.0818]], "relaxed_in": "r²SCAN+rVV10", "starting_structure": "a calculated one from the Alexandria database"}, "ground_state": {"method": "r²SCAN+rVV10", "program": "dft", "energy_above_hull_meV_per_atom": 54, "magnetic_order": "ferromagnetic", "kind_of_order_is_decided_in_this_method": false}, "notes_on_the_results": {"notes": ["With 2% less and more volume (steps of 0.02 in ln V), and the shape and atoms relaxed, in the same magnetic order, the pressure changes by +0.48 and −0.43 GPa, which is a bulk modulus of 22.7 GPa. Each 1% of volume changes a by 0.33% and c by 0.34%.", "The integral of the spin density's size, which is 0.42 μB per atom, changes by −0.46% when squeezed and by +0.44% when stretched, so d ln m/d ln V is 0.22. The net moment doesn't change.", "Its elastic constants didn't settle whether the structure is mechanically stable, and these results are for it with its symmetry kept.", "The remaining notes are on the crystal's structure and ground state.", "The magnetic order is undecided, since the lowest states are too close to rank with confidence.", "A distortion to a lower symmetry strains the crystal by up to 2.2% and shifts atoms by up to 0.08 Å, which is averaged out in the structure that is given.", "The ground state's bands, in r²SCAN+rVV10, touch or overlap only slightly, and that functional can close a real gap."]}, "run_times": {"this_property": ["r²SCAN+rVV10 relaxation in a fixed cell, 6 runs (18 atoms, 160 k-points, spin-polarised): from 63 s (1 step) to 2.3 min (4 steps) on 16 vCPUs (Intel Xeon), summing to 8.4 min."]}}